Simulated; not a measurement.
{"title": "GeCl₂(g) + Cl* → GeCl₃*, at a surface Si atom on Cl-covered Si(001)-2×1", "sort": "insertion in a surface bond", "process": "epitaxy on Si from the vapour, or its doping, pretreatment or contamination", "equation": "GeCl₂(g) + Cl* → GeCl₃*", "surface": "Cl-covered Si(001)-2×1: rows of dimers, eight to a cell. Each dangling bond bears Cl. The site is a surface Si atom. In the equation, * marks a group on the surface.", "molecules": ["dichlorogermylene"], "series": [{"series": "insertion in a surface bond, as the reaction changes (crystal: Si; face: (001)-2×1; cover of the other sites: Cl; at a surface Si atom)", "what_changes": "the reaction", "here": "GeCl₂(g) + Cl* → GeCl₃*"}, {"series": "insertion in a surface bond, as the crystal changes (reaction: GeCl₂(g) + Cl* → GeCl₃*; face: (001)-2×1; cover of the other sites: Cl)", "what_changes": "the crystal", "here": "Si, at a surface Si atom"}, {"series": "insertion in a surface bond, as the face changes (reaction: GeCl₂(g) + Cl* → GeCl₃*; crystal: Si; cover of the other sites: Cl; at a surface Si atom)", "what_changes": "the face", "here": "(001)-2×1"}, {"series": "insertion in a surface bond, as the site's atoms change (reaction: GeCl₂(g) + Cl* → GeCl₃*; crystal: Si; face: (001)-2×1; cover of the other sites: Cl)", "what_changes": "the site's atoms", "here": "at a surface Si atom"}], "method": {"slab": "The slab has 7 atomic layers, and was built at the bulk's r²SCAN+rVV10 lattice constants. Its lowest two layers are held, as is the underside's ending of H. The top's reconstruction and cover were chosen, and weren't tested against others. For this record DFT relaxed all but the 64 held atoms of the slab's 160 (Si₁₁₂H₃₂Cl₁₆), in a periodic cell of 15.37 by 15.37 Å at 90° (2.36 nm²) that is 27.5 Å high. Any DFT that went into making the slab beforehand, as for its lattice constants, was done in our DFT code, another plane-wave PAW code.", "dft": "Plane-wave PAW DFT in VASP 6.6.1, with a cutoff of 500 eV, the single k-point (0.25, 0.25), Gaussian smearing of 0.02 eV and a dipole correction. Each gas is one molecule in a box, at the same cutoff. The PAW datasets are VASP's Cl_h, Ge_d, H_GW and Si, whose projectors are applied in real space on slabs. Structures were converged on r²SCAN+rVV10's own forces, to 0.03 eV/Å unless a doubt says otherwise, by our optimiser, in which a learned potential only chooses the next point. Each energy is then a single point from a fresh start, with its total moment held at a whole number. Where a closed shell on a slab had orbitals that polarise easily, or a narrow gap, a start with opposed moments was tried too, and a triplet if that won, if the gap was narrow or, in r²SCAN+rVV10, if one atom had filled and empty levels close together. A molecule with a small gap was tried at other total moments. Other methods began from r²SCAN+rVV10's moments, and on a slab kept an open shell's total. The lowest state is given, and that search can miss a lower one. The values in HSE06-D3(BJ), rev-vdW-DF2 and RPBE are such single points on r²SCAN+rVV10's structures, and not those methods' own minima or saddles. RPBE has no dispersion term, so can put a state that dispersion binds, as it does a large adsorbed molecule, far too high. Short launches in RPBE start each run, seed its spins, and print the charges of r²SCAN+rVV10's orbitals, which they then hold still. Their energies and forces, of which VASP can warn, aren't used.", "search": "Paths were searched with the potential PET-MAD (PET-MAD-S 1.6, learned from r²SCAN without spin), with D3(BJ) added. From 1 choice of reacting atoms it relaxed 96 poses with the bonds half made, tried to climb from 2 of them to saddles, and drove the bonds from 10 other starts, and found 12 paths, repeats included. One of the lowest paths was then tried in DFT. Each saddle has a negative curvature in DFT, and was followed down on both sides. A lower path, or another reaction altogether, may exist. Any barrier between the gas and the path's start wasn't searched for in DFT.", "clusters": "A value “on a cluster” is the slab's in HSE06-D3(BJ), plus the named method's less HSE06-D3(BJ)'s on H9Cl3GeSi4, which is cut from each structure around the reacting atoms, with H on its 9 cut bonds. A gas is its own cluster. Those runs are PySCF's, all-electron and scalar-relativistic (X2C), with density fitting and no counterpoise correction. The functionals are in x2c-TZVPPall with added diffuse functions, and the VV10 and rVV10 terms are evaluated on densities that were converged without them. CCSD(T) is on restricted Hartree–Fock orbitals in x2c-TZVPPall, with a frozen core, and without the empty natural orbitals that MP2 and HSE06 hardly fill. MP2 adds those orbitals and the step to x2c-QZVPPall with diffuse functions, without extrapolating. Whatever the cluster leaves out, such as most of a molecule's binding by dispersion, stays the hybrid's. As a test of the cut, the change from r²SCAN+rVV10 to HSE06-D3(BJ) in the barrier differs by 0.01 eV between cluster and slab, or 1% of that value. In six other cases, ωB97M-V's values on a cluster lay a mean 0.07 eV (6%) from its values on the whole slab in our DFT code, mostly binding more, and 0.19 eV (25%) for one adsorption.", "zero_point_terms": "They are harmonic, from the vibrations of 8 atoms at and around the reacting bonds, with all the others held. Each is for r²SCAN+rVV10's own states, and needn't suit a method whose value is between others. DFT's are from central differences of 0.03 Å, which soften the turning of an X–H, so that a free H₂'s or HF's reads up to about 200i cm⁻¹. "}, "known_errors": ["This sort of step hasn't been checked against measurements. Where 17 of our saddles' energies from the gas were set against experiments, mostly for small molecules on silicon and metals, r²SCAN+rVV10 was off by 0.38 eV on average (70% of their mean size), and too low in 16. On the same structures the error was 0.30 eV (55%) in rev-vdW-DF2, 0.28 eV (51%) in RPBE. These checks, and any counts of repeated searches, are from calculations in our DFT code, another code. On our DFT code's structures for 81 cases, VASP's barriers and energies differed from that code's by a mean 0.016 eV in r²SCAN+rVV10 (1.4% of their mean size), by 0.009 eV or less in HSE06-D3(BJ) and RPBE (under 1%), and by 0.031 eV in rev-vdW-DF2 (3%). In the 38 quickest of 64 cases that were repeated whole, r²SCAN+rVV10's values differed by a median 0.013 eV (1%). But three of those searches ended with another path or site, and had values up to fourfold, or 1.5 eV, apart.", "In 94 random steps of this kind, a second search with two to four times the tries found a path more than 0.1 eV lower, or one with no barrier, in 6, where barriers averaged 1.0 eV. Six slower ones hadn't ended, and neither search can find a mechanism that wasn't among its routes.", "In our DFT code, a finer k-mesh moved barriers and reaction energies by under 0.01 eV on average (under 1%), and by 0.17 eV at most.", "Energies are electronic ones, extrapolated to no smearing, with no zero-point, thermal or entropy terms and no spin–orbit coupling. They hold for this slab and coverage, and the slab's size wasn't varied for this case."], "reacting_bonds": {"site_and_mechanism": "the Ge atom enters the Si–Cl bond", "bonds_to_form": ["Ge161–Si11", "Ge161–Cl159"], "bonds_to_break": ["Si11–Cl159"]}, "outcome": "One saddle was found on the path.", "values": [{"quantity": "barrier", "definition": "The energy of the saddle less that of the path's start.", "eV": {"r²SCAN+rVV10": 0.84, "CCSD(T) on a cluster": 1.06, "HSE06-D3(BJ)": 0.9, "rev-vdW-DF2": 0.87, "RPBE": 1.43, "ωB97M-V on a cluster": 1.11}, "agreement": "The slab's 3 methods with dispersion span 0.06 eV, or 7% of r²SCAN+rVV10's value.", "zero_point_term_to_add_eV": {"r²SCAN+rVV10": 0.0}}, {"quantity": "saddle's energy from the gas", "definition": "The energy of the saddle less that of the reactants apart. It's negative where the saddle lies below the gas's level.", "eV": {"r²SCAN+rVV10": 0.5, "CCSD(T) on a cluster": 0.68, "HSE06-D3(BJ)": 0.46, "rev-vdW-DF2": 0.56, "RPBE": 1.58, "ωB97M-V on a cluster": 0.71}, "agreement": "The slab's 3 methods with dispersion agree on the sign, and span 0.10 eV, or 20% of r²SCAN+rVV10's value. RPBE, without dispersion, has the same sign as r²SCAN+rVV10.", "zero_point_term_to_add_eV": {"r²SCAN+rVV10": 0.01}}, {"quantity": "reverse barrier", "definition": "The energy of the saddle less that of the path's end.", "eV": {"r²SCAN+rVV10": 0.87, "CCSD(T) on a cluster": 1.05, "HSE06-D3(BJ)": 0.94, "rev-vdW-DF2": 0.66, "RPBE": 0.54, "ωB97M-V on a cluster": 0.96}, "agreement": "The slab's 3 methods with dispersion span 0.28 eV, or 32% of r²SCAN+rVV10's value.", "zero_point_term_to_add_eV": {"r²SCAN+rVV10": -0.03}}, {"quantity": "largest rise", "definition": "Each method's own largest rise from one state to a later one, between the reactants and the products, among the states that it calculated. In r²SCAN+rVV10 it's from the path's start to the saddle.", "eV": {"r²SCAN+rVV10": 0.84, "CCSD(T) on a cluster": 1.06, "HSE06-D3(BJ)": 0.9, "rev-vdW-DF2": 0.87, "RPBE": 1.58, "ωB97M-V on a cluster": 1.11}, "agreement": "The slab's 3 methods with dispersion span 0.06 eV, or 7% of r²SCAN+rVV10's value.", "zero_point_term_to_add_eV": {"r²SCAN+rVV10": 0.0}}, {"quantity": "adsorption energy", "definition": "The energy of the path's start less that of the reactants apart. It's negative where the gas binds, before it reacts. Only places near the reacting sites were searched.", "eV": {"r²SCAN+rVV10": -0.35, "CCSD(T) on a cluster": -0.37, "HSE06-D3(BJ)": -0.44, "rev-vdW-DF2": -0.31, "RPBE": 0.15, "ωB97M-V on a cluster": -0.4}, "agreement": "The slab's 3 methods with dispersion agree on the sign, and span 0.13 eV, or 37% of r²SCAN+rVV10's value. RPBE, without dispersion, has the opposite sign to r²SCAN+rVV10.", "zero_point_term_to_add_eV": {"r²SCAN+rVV10": 0.01}}, {"quantity": "reaction energy", "definition": "The energy of the path's end less that of the reactants apart. It's negative where the step releases energy. The product is the minimum in which this path ends, and may not be the lowest.", "eV": {"r²SCAN+rVV10": -0.38, "CCSD(T) on a cluster": -0.36, "HSE06-D3(BJ)": -0.48, "rev-vdW-DF2": -0.1, "RPBE": 1.04, "ωB97M-V on a cluster": -0.25}, "agreement": "The slab's 3 methods with dispersion agree on the sign, and span 0.38 eV, or 100% of r²SCAN+rVV10's value. RPBE, without dispersion, has the opposite sign to r²SCAN+rVV10.", "zero_point_term_to_add_eV": {"r²SCAN+rVV10": 0.04}}], "rate_constants": {"about": "log₁₀ of rates in s⁻¹ over one saddle at one site, by harmonic transition-state theory. Each takes its method's energies, and r²SCAN+rVV10's quantum vibrations of the atoms that the zero-point terms cover, with those under 50 cm⁻¹ raised to that. The spread is that of the methods with dispersion. It isn't the whole error, since tunnelling, other paths, anharmonic motion and the other atoms' entropy are left out. None is given where a barrier is too low for the theory, or from a molecule that the method binds by under 3kT. They haven't been checked against measurements, and aren't rates of growth or etching.", "tables": [{"of": "From the gas over the saddle. It's for a free site and an ideal gas at 1 Torr, and holds while adsorbed molecules mostly desorb again. None is given where they would mostly fill the site.", "rates": [{"celsius": 400, "log10_per_second": {"r²SCAN+rVV10": -3.3, "CCSD(T) on a cluster": -4.7, "HSE06-D3(BJ)": -3.1, "rev-vdW-DF2": -3.8, "RPBE": -11.4, "ωB97M-V on a cluster": -4.9}, "spread_in_decades": 1.8}, {"celsius": 600, "log10_per_second": {"r²SCAN+rVV10": -2.2, "CCSD(T) on a cluster": -3.3, "HSE06-D3(BJ)": -2.0, "rev-vdW-DF2": -2.6, "RPBE": -8.5, "ωB97M-V on a cluster": -3.5}, "spread_in_decades": 1.5}, {"celsius": 800, "log10_per_second": {"r²SCAN+rVV10": -1.5, "CCSD(T) on a cluster": -2.4, "HSE06-D3(BJ)": -1.4, "rev-vdW-DF2": -1.8, "RPBE": -6.6, "ωB97M-V on a cluster": -2.5}, "spread_in_decades": 1.1}, {"celsius": 1000, "log10_per_second": {"r²SCAN+rVV10": -1.0, "CCSD(T) on a cluster": -1.8, "HSE06-D3(BJ)": -0.9, "rev-vdW-DF2": -1.3, "RPBE": -5.3, "ωB97M-V on a cluster": -1.9}, "spread_in_decades": 1.0}]}, {"of": "From the path's start over the saddle. The molecule can desorb instead, so this doesn't rank gases by how readily they react.", "rates": [{"celsius": 400, "log10_per_second": {"r²SCAN+rVV10": 5.4, "CCSD(T) on a cluster": 3.8, "HSE06-D3(BJ)": 4.9, "rev-vdW-DF2": 5.2, "RPBE": null, "ωB97M-V on a cluster": 3.4}, "spread_in_decades": 2.0}, {"celsius": 600, "log10_per_second": {"r²SCAN+rVV10": 6.8, "CCSD(T) on a cluster": 5.6, "HSE06-D3(BJ)": 6.5, "rev-vdW-DF2": 6.6, "RPBE": null, "ωB97M-V on a cluster": 5.3}, "spread_in_decades": 1.5}, {"celsius": 800, "log10_per_second": {"r²SCAN+rVV10": 7.7, "CCSD(T) on a cluster": 6.7, "HSE06-D3(BJ)": 7.4, "rev-vdW-DF2": 7.6, "RPBE": null, "ωB97M-V on a cluster": 6.5}, "spread_in_decades": 1.2}, {"celsius": 1000, "log10_per_second": {"r²SCAN+rVV10": 8.3, "CCSD(T) on a cluster": 7.5, "HSE06-D3(BJ)": 8.1, "rev-vdW-DF2": null, "RPBE": null, "ωB97M-V on a cluster": 7.3}}]}, {"of": "Backwards from the path's end over the saddle.", "rates": [{"celsius": 400, "log10_per_second": {"r²SCAN+rVV10": 6.7, "CCSD(T) on a cluster": 5.4, "HSE06-D3(BJ)": 6.2, "rev-vdW-DF2": 8.3, "RPBE": 9.2, "ωB97M-V on a cluster": 6.1}, "spread_in_decades": 2.9}, {"celsius": 600, "log10_per_second": {"r²SCAN+rVV10": 8.2, "CCSD(T) on a cluster": 7.2, "HSE06-D3(BJ)": 7.8, "rev-vdW-DF2": 9.4, "RPBE": 10.1, "ωB97M-V on a cluster": 7.7}, "spread_in_decades": 2.2}, {"celsius": 800, "log10_per_second": {"r²SCAN+rVV10": 9.1, "CCSD(T) on a cluster": 8.3, "HSE06-D3(BJ)": 8.8, "rev-vdW-DF2": 10.1, "RPBE": 10.7, "ωB97M-V on a cluster": 8.7}, "spread_in_decades": 1.8}, {"celsius": 1000, "log10_per_second": {"r²SCAN+rVV10": 9.8, "CCSD(T) on a cluster": 9.1, "HSE06-D3(BJ)": 9.5, "rev-vdW-DF2": 10.6, "RPBE": 11.1, "ωB97M-V on a cluster": 9.4}, "spread_in_decades": 1.5}]}]}, "notes": ["HSE06-D3(BJ)'s exact exchange is on VASP's coarser grid (PRECFOCK = Fast). "], "states": {"about": "All of these are r²SCAN+rVV10's, unless a key names another method. An atom's number is its place in the cell, and a bonded neighbour is any atom within about 1.3 times the sum of the covalent radii, which at a saddle can be a mere contact. Energies count from the surface before the step, with any arriving gas far away. An imaginary wavenumber is from DFT's curvature along a direction that the optimiser's model gave, so its size is roughly a lower limit. A slab's gap and edges are those of the whole thin slab at its k-points, surface states and underside included, so they aren't the material's own. Those points omit Γ, so they can overstate even the slab's gap, and serve only to compare states. Where a molecule has no bound empty level, its LUMO is a state of its box. The dipole is the whole cell's, and is positive where its positive end is on top. Bader's charges are left out where their basins were doubtful, and on a slab with covalent bonds between like atoms, where their signs can mislead. Hirshfeld's are on another scale, and are usually several times smaller. ", "in_order": [{"state": "the surface before the step", "is": "a minimum", "lengths_Å": {"Si11–Cl159": 2.06}, "bonded_neighbours_Å": {"Si11": "Cl159 2.06, Si23 2.35, Si27 2.35, Si12 2.42", "Cl159": "Si11 2.06"}, "hirshfeld_charges_e": {"Si11": 0.1, "Cl159": -0.09}, "gap_eV": {"r²SCAN+rVV10": 1.84, "HSE06-D3(BJ)": 2.28}, "band_edges_from_the_vacuum_eV": {"r²SCAN+rVV10": {"highest_filled": -6.37, "lowest_empty": -4.53}, "HSE06-D3(BJ)": {"highest_filled": -6.7, "lowest_empty": -4.42}}, "dipole_e_Å": -1.16}, {"state": "the arriving gas", "is": "a molecule of GeCl₂", "bonded_neighbours_Å": {"Ge161": "Cl162 2.18, Cl163 2.18"}, "hirshfeld_charges_e": {"Ge161": 0.36}, "homo_lumo_gap_eV": {"r²SCAN+rVV10": 3.6, "HSE06-D3(BJ)": 4.35}}, {"state": "the path's start", "is": "a minimum", "energy_eV": -0.35, "lengths_Å": {"Ge161–Si11": 4.53, "Ge161–Cl159": 3.06, "Si11–Cl159": 2.08}, "bonded_neighbours_Å": {"Si11": "Cl159 2.08, Si27 2.35, Si23 2.35, Si12 2.42", "Cl159": "Si11 2.08", "Ge161": "Cl163 2.20, Cl162 2.21"}, "hirshfeld_charges_e": {"Si11": 0.1, "Cl159": -0.05, "Ge161": 0.28}, "gap_eV": {"r²SCAN+rVV10": 1.83, "HSE06-D3(BJ)": 2.28}, "dipole_e_Å": -1.56}, {"state": "the saddle", "is": "a saddle", "energy_eV": 0.5, "lengths_Å": {"Ge161–Si11": 2.56, "Ge161–Cl159": 2.42, "Si11–Cl159": 2.49}, "angles_deg": {"Cl159–Si11–Ge161": 57, "Si11–Cl159–Ge161": 63}, "bonded_neighbours_Å": {"Si11": "Si27 2.36, Si23 2.37, Si12 2.45, Cl159 2.49, Ge161 2.56", "Cl159": "Ge161 2.42, Si11 2.49", "Ge161": "Cl163 2.16, Cl162 2.16, Cl159 2.42, Si11 2.56"}, "hirshfeld_charges_e": {"Si11": 0.06, "Cl159": -0.09, "Ge161": 0.27}, "gap_eV": {"r²SCAN+rVV10": 1.69, "HSE06-D3(BJ)": 2.16}, "dipole_e_Å": -1.29}, {"state": "the path's end", "is": "a minimum", "energy_eV": -0.38, "lengths_Å": {"Ge161–Si11": 2.4, "Ge161–Cl159": 2.17, "Si11–Cl159": 3.56}, "bonded_neighbours_Å": {"Si11": "Si27 2.36, Si23 2.36, Si12 2.41, Ge161 2.40", "Cl159": "Ge161 2.17", "Ge161": "Cl162 2.13, Cl163 2.14, Cl159 2.17, Si11 2.40"}, "hirshfeld_charges_e": {"Si11": 0.01, "Cl159": -0.11, "Ge161": 0.29}, "gap_eV": {"r²SCAN+rVV10": 1.84, "HSE06-D3(BJ)": 2.29}, "dipole_e_Å": -1.26}]}, "structures": {"about": "Positions in Å of the reacting groups and the atoms that hold them, with the vacuum along +z. The slab is periodic in its plane, so two bonded atoms may be printed a cell apart. The minima and saddles are r²SCAN+rVV10's.", "the path's start": "Si11 8.40 7.69 14.94; Si12 10.82 7.69 14.97; Si23 7.78 5.76 13.75; Si27 7.78 9.62 13.75; Cl159 7.63 7.66 16.86; Ge161 8.98 9.09 19.21; Cl162 6.91 9.47 19.88; Cl163 9.30 7.12 20.13", "the saddle": "Si11 8.41 7.69 15.01; Si12 10.85 7.69 14.94; Si23 7.82 5.77 13.76; Si27 7.78 9.61 13.79; Cl159 6.39 7.14 16.37; Ge161 8.33 7.94 17.56; Cl162 7.37 9.11 19.10; Cl163 8.96 6.19 18.65", "the path's end": "Si11 8.46 7.70 14.98; Si12 10.87 7.70 14.97; Si23 7.79 5.75 13.84; Si27 7.77 9.63 13.80; Cl159 5.92 5.97 16.78; Ge161 7.51 7.39 17.17; Cl162 6.55 8.95 18.25; Cl163 8.83 6.45 18.57"}, "run_times": ["relaxations with the learned potential PET-MAD and D3(BJ) (160 atoms): 38 s on 8 vCPUs (AMD EPYC).", "search for the step's paths with the learned potential PET-MAD and D3(BJ) (163 atoms): 916 s on 16 vCPUs (AMD EPYC).", "single points of a molecule or a capped cluster in HSE06-D3(BJ), ωB97M-V, r²SCAN+rVV10, in a triple-zeta basis, in PySCF, 5 runs (3 to 17 atoms): 28 to 169 s each on 8 vCPUs (AMD EPYC).", "CCSD(T) of a molecule or a capped cluster in a triple-zeta basis, with MP2 in a quadruple-zeta one, in PySCF, 2 runs (3 to 14 atoms): 25 to 113 s each on 8 vCPUs (AMD EPYC).", "CCSD(T) of a molecule or a capped cluster in a triple-zeta basis, with MP2 in a quadruple-zeta one, in PySCF, 3 runs (17 atoms): 925 to 1,459 s each on 16 vCPUs (AMD EPYC)."]}